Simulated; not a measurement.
{"formula": "Ag2Co3(P2O7)2", "space_group": "P-1", "property": "surface energy and band edges", "of": {"face": "(0 1 0)", "termination": "O (out of CoO2), with O at 1.23 Å, P at 1.36 Å, 2 O at 1.57 Å, CoO (out of CoO2) at 1.80 Å and 2 O at 2.10 Å beneath it as cut"}, "method": {"name": "r²SCAN+U (U = 2.3 eV on Co) on a slab", "program": "dft"}, "notes": ["The cut isn't flat, but goes round some atoms.", "In the slab, the orbitals that have a U started from the crystal's own filling. The free atoms were slightly shaken. The outer ions' other fillings weren't searched, and one may lie lower.", "The slab is bare and stoichiometric. A learned potential (PET-OMat) chose its cut and starting positions, from which r²SCAN+U relaxed it, with its middle held.", "The remaining notes are on the crystal's structure and ground state.", "In our tests on oxides, the gap in r²SCAN with a U missed measured ones by 0.5 eV on average, and was about as often too wide as too narrow.", "r²SCAN+U can choose the wrong magnetic order, or give one to a crystal that really has none."], "caution": "Some of these results are doubtful; see the notes after them.", "values": {"surface_energy_J_per_m2": null, "ionisation_energy_eV": null, "electron_affinity_eV": null}, "structure": {"cell": {"a": 5.326, "b": 6.421, "c": 16.422, "alpha": 81.02, "beta": 81.14, "gamma": 72.78}, "sites": [["Ag", "2i", 0.1067, 0.2689, 0.4767], ["Ag", "2i", 0.4052, 0.7309, 0.6315], ["Co", "2i", 0.0263, 0.6393, 0.3011], ["Co", "2i", 0.2015, 0.2824, 0.0872], ["Co", "2i", 0.2336, 0.9581, 0.841], ["P", "2i", 0.1791, 0.1031, 0.2793], ["P", "2i", 0.2932, 0.7818, 0.0418], ["P", "2i", 0.3622, 0.4261, 0.8248], ["P", "2i", 0.4217, 0.761, 0.4138], ["O", "2i", 0.0175, 0.0239, 0.727], ["O", "2i", 0.0397, 0.3073, 0.3226], ["O", "2i", 0.1192, 0.9855, 0.0809], ["O", "2i", 0.1588, 0.6029, 0.0499], ["O", "2i", 0.1742, 0.6494, 0.8438], ["O", "2i", 0.2134, 0.2849, 0.7959], ["O", "2i", 0.2816, 0.3463, 0.593], ["O", "2i", 0.2605, 0.613, 0.3977], ["O", "2i", 0.3066, 0.8678, 0.4927], ["O", "2i", 0.351, 0.1411, 0.1988], ["O", "2i", 0.3957, 0.5519, 0.2317], ["O", "2i", 0.3957, 0.9577, 0.3383], ["O", "2i", 0.4098, 0.8417, 0.9531], ["O", "2i", 0.4427, 0.3009, 0.9131]], "relaxed_in": "r²SCAN+U (U = 2.3 eV on Co)", "starting_structure": "a measured one from the Crystallography Open Database", "slab": {"atoms": 92, "thickness_A": 12.2, "surface_cell": {"a": 5.33, "b": 16.47, "gamma": 80.2}}}, "ground_state": {"method": "r²SCAN+U", "program": "dft", "energy_above_hull_meV_per_atom": 0, "magnetic_order": "antiferromagnetic", "kind_of_order_is_decided_in_this_method": false}, "notes_on_the_results": {"notes": ["Those differ slightly, which adds to the error of any difference between the runs, and can by itself fail a check.", "The slab, or the cell that it's set against, may not have kept the crystal's state of spins and orbitals. So its figures are unreliable, and none is given as a value.", "The cut breaks 9.3 Co–O (2.01 to 2.10 Å) and 4.6 Ag–O (2.45 to 2.66 Å) bonds per nm², besides 6.9 Ag–O (2.79 to 2.92 Å) contacts, for the two new faces together.", "The remaining notes are on the crystal's structure and ground state.", "The magnetic order is undecided, since the lowest states are too close to rank with confidence."], "on_the_method": {"known_error": "None applies, since it gives no value."}}, "run_times": {"this_property": ["The learned potential PET-OMat, first guess at the structure, which DFT may not use (46 atoms): 22 s on 4 vCPUs (AMD EPYC).", "The learned potential PET-OMat, screening and relaxations of candidate slabs, 4 runs: from 5.1 min (at most 96 atoms, 1 face) to 30 min (at most 200 atoms, 10 faces) on 16 vCPUs (AMD EPYC), summing to 49 min.", "r²SCAN+U relaxation in a fixed cell, 9 runs (spin-polarised): from 1.9 min (46 atoms, 12 k-points, cell with vacuum, 7 steps) to 20 min (138 atoms, 4 k-points, cell with vacuum, 16 steps) on 16 vCPUs (AMD EPYC), summing to 48 min.", "r²SCAN+U single point, 10 runs (spin-polarised): from 31 s (46 atoms, 6 k-points, cell with vacuum) to 3.5 min (138 atoms, 8 k-points, cell with vacuum) on 16 vCPUs (AMD EPYC), summing to 15 min.", "r²SCAN+U single point with band energies, 3 runs (spin-polarised): from 42 s (46 atoms, 16 k-points, bands at 1 k-point) to 7.7 min (138 atoms, 8 k-points, bands at 14 k-points, cell with vacuum) on 16 vCPUs (AMD EPYC), summing to 14 min.", "HSE06 single point (46 atoms, 16 k-points, spin-polarised): 2.8 min on 32 vCPUs (AMD EPYC).", "HSE06 single point (46 atoms, 6 k-points, spin-polarised, cell with vacuum): 46 min on 16 vCPUs (AMD EPYC).", "Together these used 47 vCPU-hours.", "These runs were for 4 cuts of its faces together."]}}